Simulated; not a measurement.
{"formula": "Ni2CrV3(PO4)6", "space_group": "P1", "property": "Bader charges", "method": {"name": "r²SCAN+U (U = 2.4 eV on Ni, 1 eV on Cr and 1 eV on V), with Bader's analysis of the density", "program": "our DFT code", "known_error": "In our tests on over 100 crystals, our DFT code's and VASP's mean charges of an element differed by 0.01 e in the median, and by about 0.3 e at most, in perchlorates, where our DFT code's match a calculation with all the electrons."}, "notes": ["Sites are numbered by element in the order of the structure's list, and are given only where an element's atoms differ by 0.05 e or more.", "A Bader charge is not an oxidation state: in a salt it's usually smaller, and in an alloy it also counts how the atoms share the space.", "Our own script averages the atoms' charges, and gives any maximum of the density on a bond between two like atoms of a non-metal or metalloid to those atoms.", "The remaining notes are on the crystal's structure and ground state.", "In our tests on oxides, the gap in r²SCAN with a U missed measured ones by 0.5 eV on average, and was about as often too wide as too narrow.", "r²SCAN+U can choose the wrong magnetic order, or give one to a crystal that really has none.", "With a U, an order of the d orbitals can distort a crystal far more than it really does."], "caution": "The crystal's structure or ground state is in some doubt; see the notes after the results.", "values": {"mean_charges_e": {"Ni": 1.46, "Cr": 2.02, "V": 2.24, "P": 3.91, "O": -1.46}, "charges_of_unlike_sites_e": {"V1": 2.1, "V2": 2.3, "V3": 2.31, "O1": -1.5, "O2": -1.48, "O3": -1.48, "O4": -1.41, "O5": -1.49, "O6": -1.45, "O7": -1.49, "O8": -1.43, "O9": -1.49, "O10": -1.45, "O11": -1.45, "O12": -1.43, "O13": -1.41, "O14": -1.45, "O15": -1.45, "O16": -1.5, "O17": -1.42, "O18": -1.48, "O19": -1.45, "O20": -1.5, "O21": -1.42, "O22": -1.48, "O23": -1.48, "O24": -1.51}, "mean_basin_volumes_Å3": {"Ni": 10.3, "Cr": 7.5, "V": 7.1, "P": 2.8, "O": 14.7}}, "structure": {"cell": {"a": 8.337, "b": 8.346, "c": 8.366, "alpha": 61.11, "beta": 61.24, "gamma": 61.25}, "sites": [["Ni", "1a", 0, 0, 0], ["Ni", "1a", 0.4992, 0.4996, 0.5007], ["Cr", "1a", 0.8599, 0.86, 0.8608], ["V", "1a", 0.142, 0.1385, 0.14], ["V", "1a", 0.3558, 0.3566, 0.3583], ["V", "1a", 0.6422, 0.6427, 0.6442], ["P", "1a", 0.0429, 0.7493, 0.4603], ["P", "1a", 0.2488, 0.5432, 0.9567], ["P", "1a", 0.4584, 0.0423, 0.749], ["P", "1a", 0.544, 0.9554, 0.2498], ["P", "1a", 0.749, 0.4586, 0.044], ["P", "1a", 0.9552, 0.2496, 0.5451], ["O", "1a", 0.0077, 0.8123, 0.6178], ["O", "1a", 0.0522, 0.9086, 0.261], ["O", "1a", 0.0907, 0.7424, 0.9456], ["O", "1a", 0.1168, 0.3206, 0.5005], ["O", "1a", 0.185, 0.3849, 0.9916], ["O", "1a", 0.2432, 0.5872, 0.4393], ["O", "1a", 0.2595, 0.051, 0.9061], ["O", "1a", 0.3197, 0.4973, 0.1174], ["O", "1a", 0.3868, 0.9919, 0.1836], ["O", "1a", 0.4123, 0.5609, 0.7577], ["O", "1a", 0.4393, 0.2426, 0.5862], ["O", "1a", 0.4978, 0.1163, 0.3205], ["O", "1a", 0.5042, 0.8827, 0.6755], ["O", "1a", 0.5604, 0.7562, 0.4135], ["O", "1a", 0.5861, 0.4383, 0.2436], ["O", "1a", 0.6165, 0.0065, 0.8123], ["O", "1a", 0.6763, 0.5041, 0.8843], ["O", "1a", 0.7427, 0.945, 0.0914], ["O", "1a", 0.7555, 0.4131, 0.5641], ["O", "1a", 0.8121, 0.6165, 0.0091], ["O", "1a", 0.8835, 0.6764, 0.5044], ["O", "1a", 0.9079, 0.2596, 0.053], ["O", "1a", 0.9445, 0.0913, 0.7442], ["O", "1a", 0.9925, 0.1873, 0.3868]], "relaxed_in": "r²SCAN+U (U = 2.4 eV on Ni, 1 eV on Cr and 1 eV on V)", "starting_structure": "a calculated one from the Materials Project"}, "ground_state": {"method": "r²SCAN+U", "program": "our DFT code", "energy_above_hull_meV_per_atom": 17, "magnetic_order": "ferromagnetic", "kind_of_order_is_decided_in_this_method": false}, "notes_on_the_results": {"notes": ["The remaining notes are on the crystal's structure and ground state.", "The crystal's structure is within 0.1 Å of space group R3.", "The crystal's relaxation began in space group R3 with 36 atoms in the primitive cell, and didn't keep that symmetry.", "The magnetic order is undecided, since the lowest states are too close to rank with confidence."]}, "run_times": {"this_property": ["Our DFT code, r²SCAN+U single point with Bader charges (36 atoms, 120 k-points, spin-polarised): 5.4 min on 16 vCPUs (AMD EPYC)."]}}